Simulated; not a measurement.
{"series": "A molecule breaks one of a surface atom's bonds (the etchant: Cl₂; the proton's relay: none; the surface: Si(100)-(2×1), with one Cl on each dimer atom; the site: 1; the atom's end groups: Cl; the atom's bonds to the solid: 3; the strain, in %: -2; the kind of bond: one to the solid)", "what_changes": "the bond", "about": "These values are gathered from the members' own records, and the series may have further members that aren't given here. A pair of members is compared in the methods that have both. The methods disagree on it if two put it in opposite orders, each by more than any stated margin, and it's otherwise too close to tell if one is within that margin. Signs are counted likewise. A percentage is null where the mean size is within the margin. Agreement between methods doesn't show that they're right.", "quantities": [{"quantity": "the adsorption energy, in eV", "methods_and_checks": ["Plane-wave PAW DFT on slabs in VASP 6.6.1, with no zero-point terms. A learned potential proposed the structures, r²SCAN+rVV10 converged them, and any other method is a single point on those. Where 17 saddles from the same search were set against experiments, mostly for small molecules on silicon and metals, r²SCAN+rVV10's energy from the gas was off by 0.38 eV on average (70% of their mean size), and too low in 16. Against seven measured activation energies of eliminations from silanes, halodisilanes and germanes in the gas, r²SCAN+rVV10 with zero-point terms was off by 0.18 eV on average (8%), and missed our mark on the changes between like reactions (0.28 eV off, or about 100% of their mean size). On those molecules ωB97M-V (7%) and CCSD(T) (5%) met our marks. The highest step of one atom's removal didn't predict the measured activation energies of eight whole etches of Si and SiO₂, and missed our mark. Three of those, all by halogens or their atoms, had a stage for which no path to a stable product was found, and the other five were off by 0.8 eV on average (about 80%). These checks, and any counts of repeated searches, are from calculations in our DFT code, another code. The quickest 26 of 28 steps that were searched afresh in both codes had the same sort of outcome, though in one a search found only a part of the path. Their r²SCAN+rVV10 barriers and other energies differed by a mean 0.018 eV (under 2%), and by at most 0.05 eV but for two reaction energies (0.13 and 0.28 eV), whose searches probably found different products. The other 2 weren't compared. RPBE has no dispersion term, so can put a state that dispersion binds, as it does a large adsorbed molecule, far too high. The methods' agreement is therefore also counted without it."], "members": [{"member": "to *Si (a back bond)", "note": "Its own record lists a doubt. A search for the etchant's first reaction there has a record of its own.", "r²SCAN+rVV10": -0.19, "HSE06-D3(BJ)": -0.19, "rev-vdW-DF2": -0.17, "RPBE": 0.1}, {"member": "to *SiCl (a dimer bond)", "note": "Its own record lists a doubt. A search for the etchant's first reaction there has a record of its own.", "r²SCAN+rVV10": -0.19, "HSE06-D3(BJ)": -0.2, "rev-vdW-DF2": -0.18, "RPBE": 0.11}], "agreement": {"margin": 0.03, "all methods but RPBE": {"on_each_member's_sign": {"agree": 2, "disagree": 0}, "on_each_pair's_order": {"agree": 0, "disagree": 0, "too_close_to_tell": 1}}, "all methods": {"on_each_member's_sign": {"agree": 0, "disagree": 2}, "on_each_pair's_order": {"agree": 0, "disagree": 0, "too_close_to_tell": 1}}, "HSE06-D3(BJ) against r²SCAN+rVV10": {"on_each_member's_sign": {"agree": 2, "disagree": 0}, "on_each_pair's_order": {"agree": 0, "disagree": 0, "too_close_to_tell": 1}, "mean_difference": -0.005, "mean_absolute_difference_as_percent_of_the_mean_size": 2.6, "mean_absolute_difference_in_changes_between_members_as_percent_of_their_mean_size": null}, "rev-vdW-DF2 against r²SCAN+rVV10": {"on_each_member's_sign": {"agree": 2, "disagree": 0}, "on_each_pair's_order": {"agree": 0, "disagree": 0, "too_close_to_tell": 1}, "mean_difference": 0.015, "mean_absolute_difference_as_percent_of_the_mean_size": 7.9, "mean_absolute_difference_in_changes_between_members_as_percent_of_their_mean_size": null}, "RPBE against r²SCAN+rVV10": {"on_each_member's_sign": {"agree": 0, "disagree": 2}, "on_each_pair's_order": {"agree": 0, "disagree": 0, "too_close_to_tell": 1}, "mean_difference": 0.295, "mean_absolute_difference_as_percent_of_the_mean_size": 155.3, "mean_absolute_difference_in_changes_between_members_as_percent_of_their_mean_size": null}}}, {"quantity": "the reaction energy, in eV", "methods_and_checks": ["Plane-wave PAW DFT on slabs in VASP 6.6.1, with no zero-point terms. A learned potential proposed the structures, r²SCAN+rVV10 converged them, and any other method is a single point on those. Where 17 saddles from the same search were set against experiments, mostly for small molecules on silicon and metals, r²SCAN+rVV10's energy from the gas was off by 0.38 eV on average (70% of their mean size), and too low in 16. Against seven measured activation energies of eliminations from silanes, halodisilanes and germanes in the gas, r²SCAN+rVV10 with zero-point terms was off by 0.18 eV on average (8%), and missed our mark on the changes between like reactions (0.28 eV off, or about 100% of their mean size). On those molecules ωB97M-V (7%) and CCSD(T) (5%) met our marks. The highest step of one atom's removal didn't predict the measured activation energies of eight whole etches of Si and SiO₂, and missed our mark. Three of those, all by halogens or their atoms, had a stage for which no path to a stable product was found, and the other five were off by 0.8 eV on average (about 80%). These checks, and any counts of repeated searches, are from calculations in our DFT code, another code. The quickest 26 of 28 steps that were searched afresh in both codes had the same sort of outcome, though in one a search found only a part of the path. Their r²SCAN+rVV10 barriers and other energies differed by a mean 0.018 eV (under 2%), and by at most 0.05 eV but for two reaction energies (0.13 and 0.28 eV), whose searches probably found different products. The other 2 weren't compared. RPBE has no dispersion term, so can put a state that dispersion binds, as it does a large adsorbed molecule, far too high. The methods' agreement is therefore also counted without it."], "members": [{"member": "to *Si (a back bond)", "note": "Its own record lists a doubt. A search for the etchant's first reaction there has a record of its own.", "r²SCAN+rVV10": -1.33, "HSE06-D3(BJ)": -1.21, "rev-vdW-DF2": -1.27, "RPBE": 0.21}, {"member": "to *SiCl (a dimer bond)", "note": "Its own record lists a doubt. A search for the etchant's first reaction there has a record of its own.", "r²SCAN+rVV10": -1.29, "HSE06-D3(BJ)": -1.2, "rev-vdW-DF2": -1.2, "RPBE": 0.4}], "agreement": {"margin": 0.03, "all methods but RPBE": {"on_each_member's_sign": {"agree": 2, "disagree": 0}, "on_each_pair's_order": {"agree": 0, "disagree": 0, "too_close_to_tell": 1}}, "all methods": {"on_each_member's_sign": {"agree": 0, "disagree": 2}, "on_each_pair's_order": {"agree": 0, "disagree": 0, "too_close_to_tell": 1}}, "HSE06-D3(BJ) against r²SCAN+rVV10": {"on_each_member's_sign": {"agree": 2, "disagree": 0}, "on_each_pair's_order": {"agree": 0, "disagree": 0, "too_close_to_tell": 1}, "mean_difference": 0.105, "mean_absolute_difference_as_percent_of_the_mean_size": 8.0, "mean_absolute_difference_in_changes_between_members_as_percent_of_their_mean_size": 75.0}, "rev-vdW-DF2 against r²SCAN+rVV10": {"on_each_member's_sign": {"agree": 2, "disagree": 0}, "on_each_pair's_order": {"agree": 1, "disagree": 0}, "mean_difference": 0.075, "mean_absolute_difference_as_percent_of_the_mean_size": 5.7, "mean_absolute_difference_in_changes_between_members_as_percent_of_their_mean_size": 75.0}, "RPBE against r²SCAN+rVV10": {"on_each_member's_sign": {"agree": 0, "disagree": 2}, "on_each_pair's_order": {"agree": 1, "disagree": 0}, "mean_difference": 1.61, "mean_absolute_difference_as_percent_of_the_mean_size": 123.3, "mean_absolute_difference_in_changes_between_members_as_percent_of_their_mean_size": 375.0}}}]}